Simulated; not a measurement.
{"material": "monolayer ZrSe₂ on Bi(01-12)", "family": "contacts to monolayer semiconductors", "design": {"channel": "ZrSe2", "contact": "Bi", "face": "(01-12)"}, "system": "monolayer ZrSe₂ on Bi(01-12)", "channel": "ZrSe₂", "contact": "Bi", "contact_structure": "arsenic type", "contact_face": "(01-12)", "method": "One unstrained sheet on a slab of the contact, relaxed in r²SCAN+rVV10 by our DFT code, with 0.1 eV of Gaussian smearing, from a structure that the learned potential PET-MAD had chosen and relaxed. The Fermi level and the electrostatic potential are from r²SCAN+rVV10 single points in our DFT code. The work of separation is from r²SCAN+rVV10 single points on the whole and its two parts, in our DFT code. The free sheet's HSE06 band edges, from our DFT code, with corrections for spin–orbit coupling and the k-mesh from r²SCAN+rVV10 in VASP 6.6.1 (our patched build), are placed by the electrostatic potential at the sheet's innermost atoms. The values are the cells' weighted mean. The sheet can shift the work function even of this contact's underside, so that is taken from a single point on each bare slab, with the contact's atoms left in place, in r²SCAN+rVV10 in our DFT code. The change in the vacuum level is counted from that bare underside too, so it includes any change that the sheet makes by moving the contact's top atoms.", "check_against_measurements": {"summary": "Against published spectra of 18 monolayers on clean conductors (such as those of Bruix et al.), hole barriers were 0.20 eV off (root mean square, and 0.64 at worst), and the change from one channel to another 0.13 eV off, while three monolayer transistors' electron barriers (Xing et al. and Liu et al.) were 0.16 to 0.63 eV under the calculated ones. The change from one contact to another is much less sure: in those spectra it was 0.23 eV off, no better than predicting no change (0.20), and in devices, mostly of thicker flakes that were calculated as one sheet, it was 0.34 eV off against 0.42, a gain that rests on one laboratory's series, with only 5 of 14 large calculated changes measured at half their size or more. One more measured contact gave no result, as its relaxation didn't settle. A later comparison, with one spectrum each of MoSSe, WSSe, PtTe₂, phosphorene, arsenene and PbI₂ (such as that of Sakano et al.), was worse: their hole barriers were 0.38 eV off (0.73 for phosphorene), and a change of channel 0.41 eV, against 0.73 for predicting none. Beyond those, only the dichalcogenides of Mo and W, PtSe₂, InSe and GaSe were compared. The other properties, the metallic compounds and most of the other contacts weren't.", "properties": {"electron barrier": {"bar": "missed, with an error of 0.23 eV in a change of contact in spectra, against 0.20 for predicting no change, though it met the bar in devices and, over all the spectra, for a change of channel", "least_change_taken_as_resolved": "0.45 eV"}, "hole barrier": {"bar": "missed, with an error of 0.23 eV in a change of contact in spectra, against 0.20 for predicting no change, though it met the bar in devices and, over all the spectra, for a change of channel", "least_change_taken_as_resolved": "0.45 eV"}}, "failed": {"a barrier's change between two contacts, against spectra": "an error in a change of 0.23 eV, against a bar of 0.40 and 0.20 for predicting no change, though it beat that against devices"}}, "limits": "This is an ideal, clean and static contact to an undoped sheet, unlike a metal that is evaporated straight onto one. The free sheet's edges are moved rigidly, which leaves out the contact's screening of the gap and the mixing of their states. Barriers read from transistors can be far lower. Only pure Fe, Co and Ni have spin, and no charge density wave is looked for, though a contact's free top layer can relax into one. A thin slab's work function and the change in its vacuum level swing with its thickness, and the sheet can settle differently on each slab. Here the two slabs' changes are 0.27 eV apart (6.6% of the work function).", "definitions": "The electron barrier is the sheet's conduction edge less the Fermi level, and the hole barrier the Fermi level less its valence edge. The spacing is between the two facing planes of atoms. The work of separation parts the two without letting either relax.", "free_sheet": {"structure": "1T", "lattice_A": [3.792, 3.792], "ionisation_energy_eV": 6.015, "electron_affinity_eV": 4.972}, "values": {"electron_barrier_eV": 0.228, "hole_barrier_eV": 0.814, "work_function_of_slab_underside_eV": 4.048, "vacuum_level_change_on_adding_sheet_eV": 1.088, "rigid_work_of_separation_J_per_m2": 0.387, "spacing_between_outer_planes_A": 3.187}, "cells": [{"contact_thickness": "6 planes", "contact_strains": [0.0075, -0.0206], "area_A2": 149.46, "weight": 0.5, "values": {"electron_barrier_eV": 0.254, "hole_barrier_eV": 0.788, "work_function_of_slab_underside_eV": 4.209, "vacuum_level_change_on_adding_sheet_eV": 0.955, "rigid_work_of_separation_J_per_m2": 0.373, "spacing_between_outer_planes_A": 3.296}, "largest_force_eV_per_A": 0.014, "structure_from_learned_potential": {"cell_A": [[-1.896, 9.853, 0.0], [-15.169, 0.0, 0.0], [0.0, 0.0, 26.981]], "symbols": ["Zr", "Se", "Se", "Zr", "Se", "Se", "Zr", "Se", "Se", "Zr", "Se", "Se", "Zr", "Se", "Se", "Zr", "Se", "Se", "Zr", "Se", "Se", "Zr", "Se", "Se", "Zr", "Se", "Se", "Zr", "Se", "Se", "Zr", "Se", "Se", "Zr", "Se", "Se", "Bi", "Bi", "Bi", "Bi", "Bi", "Bi", "Bi", "Bi", "Bi", "Bi", "Bi", "Bi", "Bi", "Bi", "Bi", "Bi", "Bi", "Bi", "Bi", "Bi", "Bi", "Bi", "Bi", "Bi", "Bi", "Bi", "Bi", "Bi", "Bi", "Bi", "Bi", "Bi", "Bi", "Bi", "Bi", "Bi", "Bi", "Bi", "Bi", "Bi", "Bi", "Bi"], "positions_A": [[-11.08, 0.739, 18.411], [-11.064, 2.92, 19.968], [-9.164, 1.822, 16.828], [-12.964, 4.008, 18.413], [-12.97, 6.199, 19.97], [-11.071, 5.113, 16.828], [-14.872, 7.286, 18.413], [-14.857, 9.483, 19.965], [-12.951, 8.389, 16.844], [-7.276, 0.711, 18.417], [-7.274, 2.915, 19.964], [-5.369, 1.81, 16.834], [-9.17, 4.019, 18.416], [-9.158, 6.2, 19.98], [-7.279, 5.1, 16.809], [-11.058, 7.287, 18.439], [-11.073, 9.494, 19.97], [-9.182, 8.381, 16.829], [-3.477, 0.718, 18.43], [-3.493, 2.919, 19.969], [-1.592, 1.82, 16.838], [-5.394, 4.009, 18.404], [-5.38, 6.196, 19.962], [-3.468, 5.109, 16.841], [-7.274, 7.29, 18.407], [-7.276, 9.478, 19.972], [-5.378, 8.39, 16.822], [0.312, 0.726, 18.416], [0.32, 2.913, 19.981], [2.198, 1.82, 16.813], [-1.578, 3.998, 18.438], [-1.588, 6.205, 19.975], [0.301, 5.096, 16.833], [-3.486, 7.308, 18.422], [-3.474, 9.486, 19.981], [-1.586, 8.386, 16.822], [0.221, -0.081, 13.636], [-4.434, 1.335, 13.679], [-9.001, 2.732, 13.662], [-13.612, 4.139, 13.649], [-3.062, 5.557, 13.683], [-7.636, 6.963, 13.635], [-12.285, 8.358, 13.693], [-8.913, 9.686, 13.422], [-11.611, 1.251, 13.427], [-1.033, 2.653, 13.456], [-5.67, 4.071, 13.411], [-10.231, 5.481, 13.467], [-14.879, 6.863, 13.409], [-4.286, 8.305, 13.457], [-4.625, 8.369, 10.283], [-9.23, 9.776, 10.283], [-11.939, 1.331, 10.283], [-1.375, 2.738, 10.283], [-5.98, 4.146, 10.283], [-10.585, 5.554, 10.283], [-15.19, 6.961, 10.283], [-11.892, 8.272, 10.439], [-16.497, 9.679, 10.439], [-4.037, 1.234, 10.439], [-8.642, 2.641, 10.439], [-13.247, 4.049, 10.439], [-2.682, 5.456, 10.439], [-7.287, 6.864, 10.439], [-7.354, 6.884, 7.29], [-11.959, 8.292, 7.29], [-16.564, 9.7, 7.29], [-4.104, 1.254, 7.29], [-8.709, 2.662, 7.29], [-13.314, 4.069, 7.29], [-2.749, 5.477, 7.29], [-14.621, 6.787, 7.0], [-4.057, 8.195, 7.0], [-8.662, 9.602, 7.0], [-11.371, 1.157, 7.0], [-0.807, 2.565, 7.0], [-5.412, 3.972, 7.0], [-10.016, 5.38, 7.0]]}, "structure_after_dft": {"cell_A": [[-1.896, 9.853, 0.0], [-15.169, 0.0, 0.0], [0.0, 0.0, 26.981]], "symbols": ["Zr", "Se", "Se", "Zr", "Se", "Se", "Zr", "Se", "Se", "Zr", "Se", "Se", "Zr", "Se", "Se", "Zr", "Se", "Se", "Zr", "Se", "Se", "Zr", "Se", "Se", "Zr", "Se", "Se", "Zr", "Se", "Se", "Zr", "Se", "Se", "Zr", "Se", "Se", "Bi", "Bi", "Bi", "Bi", "Bi", "Bi", "Bi", "Bi", "Bi", "Bi", "Bi", "Bi", "Bi", "Bi", "Bi", "Bi", "Bi", "Bi", "Bi", "Bi", "Bi", "Bi", "Bi", "Bi", "Bi", "Bi", "Bi", "Bi", "Bi", "Bi", "Bi", "Bi", "Bi", "Bi", "Bi", "Bi", "Bi", "Bi", "Bi", "Bi", "Bi", "Bi"], "positions_A": [[-11.087, 0.718, 18.424], [-11.084, 2.903, 19.976], [-9.18, 1.804, 16.84], [-12.98, 3.999, 18.412], [-12.982, 6.176, 19.98], [-11.081, 5.098, 16.828], [-14.879, 7.281, 18.428], [-14.879, 9.472, 19.979], [-12.973, 8.376, 16.85], [-7.29, 0.712, 18.434], [-7.294, 2.904, 19.984], [-5.396, 1.807, 16.844], [-9.187, 4.002, 18.417], [-9.178, 6.182, 19.98], [-7.29, 5.087, 16.82], [-11.081, 7.284, 18.434], [-11.087, 9.47, 19.987], [-9.195, 8.378, 16.836], [-3.499, 0.717, 18.423], [-3.503, 2.897, 19.984], [-1.605, 1.813, 16.832], [-5.4, 3.999, 18.425], [-5.398, 6.188, 19.976], [-3.49, 5.091, 16.848], [-7.291, 7.283, 18.409], [-7.287, 9.46, 19.979], [-5.393, 8.38, 16.821], [0.294, 0.716, 18.412], [0.302, 2.894, 19.979], [2.19, 1.806, 16.817], [-1.6, 3.998, 18.436], [-1.605, 6.188, 19.987], [0.286, 5.092, 16.838], [-3.5, 7.288, 18.422], [-3.494, 9.47, 19.978], [-1.6, 8.37, 16.829], [0.287, -0.121, 13.538], [-4.326, 1.296, 13.528], [-8.929, 2.699, 13.544], [-13.53, 4.107, 13.535], [-2.974, 5.517, 13.545], [-7.568, 6.919, 13.535], [-12.187, 8.337, 13.541], [-8.821, 9.654, 13.448], [-11.541, 1.227, 13.442], [-0.961, 2.621, 13.458], [-5.581, 4.033, 13.436], [-10.175, 5.445, 13.461], [-14.786, 6.84, 13.438], [-4.221, 8.263, 13.455], [-4.625, 8.369, 10.321], [-9.23, 9.776, 10.321], [-11.939, 1.331, 10.321], [-1.375, 2.738, 10.321], [-5.98, 4.146, 10.321], [-10.585, 5.554, 10.321], [-15.19, 6.961, 10.321], [-11.892, 8.272, 10.375], [-16.497, 9.679, 10.375], [-4.037, 1.234, 10.375], [-8.642, 2.641, 10.375], [-13.247, 4.049, 10.375], [-2.682, 5.456, 10.375], [-7.287, 6.864, 10.375], [-7.354, 6.884, 7.224], [-11.959, 8.292, 7.224], [-16.564, 9.7, 7.224], [-4.104, 1.254, 7.224], [-8.709, 2.662, 7.224], [-13.314, 4.069, 7.224], [-2.749, 5.477, 7.224], [-14.621, 6.787, 7.168], [-4.057, 8.195, 7.168], [-8.662, 9.602, 7.168], [-11.371, 1.157, 7.168], [-0.807, 2.565, 7.168], [-5.412, 3.972, 7.168], [-10.016, 5.38, 7.168]]}}, {"contact_thickness": "8 planes", "contact_strains": [0.0075, -0.0206], "area_A2": 149.46, "weight": 0.5, "values": {"electron_barrier_eV": 0.202, "hole_barrier_eV": 0.84, "work_function_of_slab_underside_eV": 3.887, "vacuum_level_change_on_adding_sheet_eV": 1.221, "rigid_work_of_separation_J_per_m2": 0.401, "spacing_between_outer_planes_A": 3.079}, "largest_force_eV_per_A": 0.024, "structure_from_learned_potential": {"cell_A": [[-1.896, 9.853, 0.0], [-15.169, 0.0, 0.0], [0.0, 0.0, 30.083]], "symbols": ["Zr", "Se", "Se", "Zr", "Se", "Se", "Zr", "Se", "Se", "Zr", "Se", "Se", "Zr", "Se", "Se", "Zr", "Se", "Se", "Zr", "Se", "Se", "Zr", "Se", "Se", "Zr", "Se", "Se", "Zr", "Se", "Se", "Zr", "Se", "Se", "Zr", "Se", "Se", "Bi", "Bi", "Bi", "Bi", "Bi", "Bi", "Bi", "Bi", "Bi", "Bi", "Bi", "Bi", "Bi", "Bi", "Bi", "Bi", "Bi", "Bi", "Bi", "Bi", "Bi", "Bi", "Bi", "Bi", "Bi", "Bi", "Bi", "Bi", "Bi", "Bi", "Bi", "Bi", "Bi", "Bi", "Bi", "Bi", "Bi", "Bi", "Bi", "Bi", "Bi", "Bi", "Bi", "Bi", "Bi", "Bi", "Bi", "Bi", "Bi", "Bi", "Bi", "Bi", "Bi", "Bi", "Bi", "Bi"], "positions_A": [[-12.252, 0.854, 21.537], [-12.247, 3.055, 23.078], [-10.346, 1.952, 19.954], [-14.142, 4.141, 21.513], [-14.134, 6.33, 23.077], [-12.242, 5.243, 19.928], [-16.035, 7.416, 21.53], [-16.043, 9.617, 23.08], [-14.144, 8.528, 19.942], [-8.448, 0.85, 21.527], [-8.455, 3.047, 23.08], [-6.559, 1.955, 19.933], [-10.354, 4.147, 21.526], [-10.346, 6.338, 23.075], [-8.444, 5.23, 19.942], [-12.246, 7.424, 21.518], [-12.24, 9.614, 23.079], [-10.342, 8.519, 19.934], [-4.662, 0.856, 21.514], [-4.652, 3.046, 23.075], [-2.762, 1.954, 19.928], [-6.56, 4.133, 21.535], [-6.558, 6.334, 23.083], [-4.663, 5.244, 19.949], [-8.451, 7.426, 21.521], [-8.444, 9.617, 23.078], [-6.552, 8.521, 19.929], [-0.869, 0.863, 21.516], [-0.862, 3.052, 23.071], [1.038, 1.949, 19.931], [-2.762, 4.139, 21.519], [-2.762, 6.33, 23.077], [-0.866, 5.237, 19.928], [-4.668, 7.429, 21.534], [-4.657, 9.626, 23.074], [-2.759, 8.514, 19.948], [0.256, -0.09, 16.619], [-4.352, 1.31, 16.623], [-8.957, 2.725, 16.621], [-13.559, 4.13, 16.621], [-3.002, 5.541, 16.624], [-7.597, 6.942, 16.62], [-12.21, 8.353, 16.626], [-8.891, 9.691, 16.711], [-11.61, 1.251, 16.709], [-1.035, 2.662, 16.711], [-5.648, 4.06, 16.712], [-10.249, 5.478, 16.712], [-14.855, 6.877, 16.712], [-4.294, 8.295, 16.711], [-4.625, 8.369, 13.677], [-9.23, 9.776, 13.677], [-11.939, 1.331, 13.677], [-1.375, 2.738, 13.677], [-5.98, 4.146, 13.677], [-10.585, 5.554, 13.677], [-15.19, 6.961, 13.677], [-11.892, 8.272, 13.591], [-16.497, 9.679, 13.591], [-4.037, 1.234, 13.591], [-8.642, 2.641, 13.591], [-13.247, 4.049, 13.591], [-2.682, 5.456, 13.591], [-7.287, 6.864, 13.591], [-7.354, 6.884, 10.051], [-11.959, 8.292, 10.051], [-16.564, 9.7, 10.051], [-4.104, 1.254, 10.051], [-8.709, 2.662, 10.051], [-13.314, 4.069, 10.051], [-2.749, 5.477, 10.051], [-14.621, 6.787, 10.117], [-4.057, 8.195, 10.117], [-8.662, 9.602, 10.117], [-11.371, 1.157, 10.117], [-0.807, 2.565, 10.117], [-5.412, 3.972, 10.117], [-10.016, 5.38, 10.117], [-10.083, 5.4, 7.096], [-14.688, 6.808, 7.096], [-4.124, 8.215, 7.096], [-8.729, 9.623, 7.096], [-11.438, 1.178, 7.096], [-0.874, 2.585, 7.096], [-5.478, 3.993, 7.096], [-2.181, 5.303, 7.0], [-6.786, 6.711, 7.0], [-11.391, 8.118, 7.0], [-15.996, 9.526, 7.0], [-3.536, 1.081, 7.0], [-8.141, 2.488, 7.0], [-12.746, 3.896, 7.0]]}, "structure_after_dft": {"cell_A": [[-1.896, 9.853, 0.0], [-15.169, 0.0, 0.0], [0.0, 0.0, 30.083]], "symbols": ["Zr", "Se", "Se", "Zr", "Se", "Se", "Zr", "Se", "Se", "Zr", "Se", "Se", "Zr", "Se", "Se", "Zr", "Se", "Se", "Zr", "Se", "Se", "Zr", "Se", "Se", "Zr", "Se", "Se", "Zr", "Se", "Se", "Zr", "Se", "Se", "Zr", "Se", "Se", "Bi", "Bi", "Bi", "Bi", "Bi", "Bi", "Bi", "Bi", "Bi", "Bi", "Bi", "Bi", "Bi", "Bi", "Bi", "Bi", "Bi", "Bi", "Bi", "Bi", "Bi", "Bi", "Bi", "Bi", "Bi", "Bi", "Bi", "Bi", "Bi", "Bi", "Bi", "Bi", "Bi", "Bi", "Bi", "Bi", "Bi", "Bi", "Bi", "Bi", "Bi", "Bi", "Bi", "Bi", "Bi", "Bi", "Bi", "Bi", "Bi", "Bi", "Bi", "Bi", "Bi", "Bi", "Bi", "Bi"], "positions_A": [[-12.24, 0.862, 21.557], [-12.252, 3.056, 23.101], [-10.336, 1.967, 19.975], [-14.14, 4.141, 21.52], [-14.135, 6.326, 23.091], [-12.24, 5.235, 19.938], [-16.033, 7.424, 21.55], [-16.035, 9.618, 23.111], [-14.147, 8.538, 19.953], [-8.449, 0.853, 21.544], [-8.446, 3.046, 23.112], [-6.566, 1.96, 19.942], [-10.34, 4.147, 21.559], [-10.348, 6.342, 23.094], [-8.443, 5.231, 19.952], [-12.247, 7.423, 21.522], [-12.242, 9.608, 23.098], [-10.349, 8.521, 19.936], [-4.662, 0.856, 21.518], [-4.657, 3.039, 23.093], [-2.76, 1.952, 19.94], [-6.552, 4.143, 21.553], [-6.562, 6.338, 23.105], [-4.655, 5.256, 19.969], [-8.448, 7.427, 21.529], [-8.444, 9.615, 23.092], [-6.552, 8.517, 19.936], [-0.86, 0.861, 21.547], [-0.861, 3.053, 23.094], [1.034, 1.945, 19.94], [-2.763, 4.137, 21.535], [-2.758, 6.327, 23.108], [-0.874, 5.237, 19.937], [-4.653, 7.432, 21.562], [-4.666, 9.626, 23.097], [-2.751, 8.523, 19.967], [0.206, -0.078, 16.424], [-4.376, 1.331, 16.416], [-9.009, 2.732, 16.425], [-13.585, 4.148, 16.415], [-3.043, 5.546, 16.423], [-7.637, 6.964, 16.419], [-12.24, 8.362, 16.419], [-8.894, 9.704, 16.875], [-11.635, 1.24, 16.864], [-1.04, 2.672, 16.876], [-5.668, 4.054, 16.865], [-10.263, 5.484, 16.872], [-14.863, 6.876, 16.87], [-4.318, 8.288, 16.867], [-4.625, 8.369, 13.829], [-9.23, 9.776, 13.829], [-11.939, 1.331, 13.829], [-1.375, 2.738, 13.829], [-5.98, 4.146, 13.829], [-10.585, 5.554, 13.829], [-15.19, 6.961, 13.829], [-11.892, 8.272, 13.378], [-16.497, 9.679, 13.378], [-4.037, 1.234, 13.378], [-8.642, 2.641, 13.378], [-13.247, 4.049, 13.378], [-2.682, 5.456, 13.378], [-7.287, 6.864, 13.378], [-7.354, 6.884, 9.869], [-11.959, 8.292, 9.869], [-16.564, 9.7, 9.869], [-4.104, 1.254, 9.869], [-8.709, 2.662, 9.869], [-13.314, 4.069, 9.869], [-2.749, 5.477, 9.869], [-14.621, 6.787, 10.321], [-4.057, 8.195, 10.321], [-8.662, 9.602, 10.321], [-11.371, 1.157, 10.321], [-0.807, 2.565, 10.321], [-5.412, 3.972, 10.321], [-10.016, 5.38, 10.321], [-10.083, 5.4, 7.293], [-14.688, 6.808, 7.293], [-4.124, 8.215, 7.293], [-8.729, 9.623, 7.293], [-11.438, 1.178, 7.293], [-0.874, 2.585, 7.293], [-5.478, 3.993, 7.293], [-2.181, 5.303, 6.821], [-6.786, 6.711, 6.821], [-11.391, 8.118, 6.821], [-15.996, 9.526, 6.821], [-3.536, 1.081, 6.821], [-8.141, 2.488, 6.821], [-12.746, 3.896, 6.821]]}}], "notes_on_the_results": {"notes": ["in the first cell, the slab no longer has its crystal's structure, since two of its planes that were built 0.21 Å apart have changed places, and lie 0.05 Å apart", "in the second cell, the slab no longer has its crystal's structure, since two of its planes that were built 0.21 Å apart have changed places, and lie 0.45 Å apart", "in the slab's own method the sheet's conduction edge lies at +0.05 eV from the Fermi level, so with 0.1 eV of smearing electrons enter that band and hold the Fermi level there; the electron barrier uses HSE06's edge with its spin–orbit shift, which lies at +0.18 eV from that one"]}, "run_times": ["starting structure from the learned potential PET-MAD, 2 runs (78 to 92 atoms): 42 s each on 16 vCPUs (AMD EPYC).", "r²SCAN+rVV10 relaxation in our DFT code, 2 runs (78 to 92 atoms): 1,063 to 3,521 s each on 16 vCPUs (Intel Xeon).", "r²SCAN+rVV10 single point in our DFT code, 2 runs (78 to 92 atoms): 123 to 272 s each on 60 vCPUs (AMD EPYC, Intel Xeon).", "r²SCAN+rVV10 single points on the whole and its two parts in our DFT code, 2 runs (78 to 92 atoms): 259 to 817 s each on 16 vCPUs (AMD EPYC, Intel Xeon).", "single point in r²SCAN+rVV10, in our DFT code, 2 runs (42 to 56 atoms): 32 to 213 s each on 16 vCPUs (AMD EPYC, Intel Xeon)."]}